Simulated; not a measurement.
{"formula": "La2Cu4AlSn3", "space_group": "P-4m2", "property": "Mössbauer parameters", "of": {"nucleus": "119Sn"}, "method": {"name": "r²SCAN", "program": "dft", "known_error": "In our tests its isomer shifts missed 27 measured ones by 0.12 mm/s on average, and its splittings were typically a quarter off, and too large for tin(II)."}, "notes": ["The parameters are for atoms at rest. Velocities are for the γ ray of 23.87 keV. The splitting has the sign of eQVzz, for the excited level's tabulated quadrupole moment Q of −132 mb (Stone, IAEA, INDC(NDS)-0833, 2021). A site's number counts its element's sites in the structure's order.", "The isomer shift is against CaSnO₃ or SnO₂, from the density at the nucleus by a straight line that is fitted to the measured shifts of 27 sites. How well it ranks similar crystals hasn't been tested.", "Spin–orbit coupling is left out, which can move the gradients at and beside Sn. In our tests it moved some heavy elements' by next to nothing, and Bi's in Bi₂Se₃ by over half."], "structure": {"cell": {"a": 4.4, "c": 10.667}, "sites": [["La", "2g", 0, 0.5, 0.246], ["Cu", "1a", 0, 0, 0], ["Cu", "1b", 0.5, 0.5, 0], ["Cu", "2g", 0, 0.5, 0.6281], ["Al", "1c", 0.5, 0.5, 0.5], ["Sn", "1d", 0, 0, 0.5], ["Sn", "2g", 0, 0.5, 0.8698]], "relaxed_in": "r²SCAN", "starting_structure": "a calculated one from the Alexandria database"}, "values": {"sites": {"Sn1": {"isomer_shift_mm_per_s": 1.65, "quadrupole_splitting_mm_per_s": 1.16, "Vzz_1e21_V_per_m2": -14.0, "asymmetry": 0, "Vzz_axis": "along c"}, "Sn2": {"isomer_shift_mm_per_s": 1.73, "quadrupole_splitting_mm_per_s": -0.33, "Vzz_1e21_V_per_m2": 3.96, "asymmetry": 0.1, "Vzz_axis": "along c (towards a neighbouring Cu)"}}, "mean_isomer_shift_mm_per_s": 1.7}, "ground_state": {"method": "r²SCAN", "program": "dft", "energy_above_hull_meV_per_atom": 13, "magnetic_order": "none"}, "notes_on_the_results": {"notes": ["By Löwdin's projections, Sn1's valence shell holds 1.35 s and 3.07 p electrons, of which the p orbital along the axis of Vzz holds 1.16 electrons, and the two across it 0.95 each on average; Sn2's valence shell holds 1.43 s and 3.29 p electrons, of which the p orbital along the axis of Vzz holds 1.08 electrons, and the two across it 1.11 each on average. These counts move charge from anions to cations, so they compare only between sites with like neighbours, and to about 0.03 electron. In our tests such counts followed large changes of a gradient, but not always those of about 10%. In a few test crystals an s electron was worth about +3.6 mm/s of shift, and a p electron −0.4."]}, "run_times": {"this_property": ["r²SCAN single point with electric field gradients, 2 runs (10 atoms): 23 s (968 k-points) and 34 s (1,960 k-points) on 16 vCPUs (AMD EPYC).", "r²SCAN single point (10 atoms, 432 k-points): 64 s on 4 vCPUs (AMD EPYC).", "Together these used 19 vCPU-minutes."]}}